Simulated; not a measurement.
{"subject": "Segregation of Cl in place of Al to the coincidence interface of RuAl(110) with Ta-terminated WC-type TaN(0001)", "series": ["Guests in place of Al at the coincidence interface of RuAl(110) with Ta-terminated WC-type TaN(0001), in which the guest changes", "Cl in place of Al at the interfaces of RuAl (CsCl type), in which the other material or the faces that meet changes"], "method": "Plane-wave PAW r²SCAN, at a cutoff of 510 eV, with no spin–orbit coupling, zero-point energy or entropy. The periodic cell has 284 sites and one guest for every 1.51 nm² of the interface, 10.3 Å from its images. Its size is fixed, and its second interface, whose atoms are held, is 13.0 Å away across the RuAl. The learned potential PET-MAD proposed forms at the interface from 56 starts. r²SCAN relaxed 7 of those forms, mostly the likeliest to be lowest. The perfect crystal, in a cell of 128 sites, was searched likewise. Throughout, the perfect crystal included, the guest replaces one Al atom. It may prefer another sort of site, which isn't compared here. A guest beside a vacancy wasn't tried, and a large one may lie lower there. Nor was it tried on the sites of the TaN or inside that, where it may lie lower. Relaxations ran to 0.015 eV/Å, looser than the program's default, on 3 k-points with a Gaussian smearing of 0.25 eV. Each energy is a single point on 18 k-points, at a smearing of 0.15 eV, with a search for lower electronic states, extrapolated to no smearing. In those the program solves a few k-points and interpolates to the rest, which isn't its default, and the search's trials take a coarser mesh. The other cells' meshes are about as dense. The other methods are such single points on r²SCAN's lowest structures, scaled to their own volume of RuAl: PBEsol (480 eV, lengths × 0.9975) and RPBE (480 eV, lengths × 1.0131). Neighbours are an element's atoms up to 1.25 times as far as its nearest. A segregation energy is a form's energy less that of the guest's lowest form in the perfect crystal, so a negative one means that the interface binds it. Whether the guest would dissolve or precipitate isn't tested.", "known_errors": "In our tests on 6 cases at interfaces, twice the area moved the lowest segregation energy by 0.04 eV on average (8% of the mean size, and at most 0.11 eV), and the change in the work of separation by 0.07 eV on average (8% of the mean size, and at most 0.18 eV). Harder searches on other potentials found a form over 0.05 eV lower, in the bulk or at the interface, in none of 20 random cases, and on the faces in 4 of 20. None of those tests had a compound wire or SiO2. ", "lab_check": "Too few measurements could be compared to pass or fail our segregation energies at interfaces. Against the only one, a loosely measured enthalpy at Al's interface with Al₂O₃, r²SCAN bound the guest too weakly, by 57% of the measured size.", "clean_interface": {"method": "r²SCAN", "surface_cells_of_wire_and_partner": [6, 10], "angle_between_their_shortest_lattice_vectors_deg": 24.7, "wire_strain_percent": 0, "partner_principal_strains_percent": [1.6, -0.5], "wire_thickness_A": 13.0, "partner_thickness_A": 11.1, "wire_atoms_in_a_full_layer": 24, "wire_atoms_added_at_the_interface": 0, "wires_outer_layers": [{"atoms": 24, "spacing_from_the_partners_first_layer_A": 2.37}], "pairs_across_the_interface": {"Al-N": {"shortest_A": 3.94}, "Al-Ta": {"shortest_A": 2.65, "within_3.49_A": {"pairs_per_nm2": 17.2, "mean_A": 2.93}}, "Ru-N": {"shortest_A": 3.7}, "Ru-Ta": {"shortest_A": 2.45, "within_3.79_A": {"pairs_per_nm2": 31.8, "mean_A": 3.04}}}, "work_of_separation_J_m2": 5.07, "work_of_parting_one_layer_within_the_wire_J_m2": 4.23, "found_by": "learned potentials' searches over translations and the number of the wire's formula units, with the lowest forms relaxed in r²SCAN. The orientation and termination were chosen, and the interface was kept sharp."}, "in_the_perfect_crystal": [{"form": "in place of Al", "r²SCAN": {"site_without_the_guest": {"neighbours": "8 Ru at a mean 2.58 Å and 6 Al at a mean 2.98 Å", "Voronoi_volume_A3": 13.3}, "guest_to_neighbours_A": {"Ru": [2.41, 2.41, 2.41, 2.42, 2.58, 2.59, 2.6, 2.6], "Al": [3.1, 3.1, 3.1, 3.11, 3.11, 3.11]}, "guest_Voronoi_volume_A3": 12.6, "largest_move_of_the_host_A": 0.17, "guest_Bader_charge_e": -0.54}}], "at_the_interface": [{"form": "in place of Al, 1.5 Å from the plane", "such_places_per_nm2": 1.32, "r²SCAN": {"site_without_the_guest": {"neighbours": "6 Ru at a mean 2.55 Å, 1 Ta at a mean 2.65 Å and 4 Al at a mean 2.87 Å", "Voronoi_volume_A3": 13.7}, "guest_off_that_site_A": 0.36, "guest_to_neighbours_A": {"Ru": [2.28, 2.3, 2.3, 2.36], "Ta": [2.55], "Al": [2.77, 3.04, 3.11, 3.16]}, "guest_Voronoi_volume_A3": 13.4, "largest_move_of_the_host_A": 0.21, "guest_Bader_charge_e": -0.68, "segregation_energy_eV": -1.52}}, {"form": "in place of Al, 1.5 Å from the plane", "such_places_per_nm2": 1.32, "r²SCAN": {"site_without_the_guest": {"neighbours": "6 Ru at a mean 2.54 Å, 1 Ta at a mean 2.66 Å and 4 Al at a mean 2.87 Å", "Voronoi_volume_A3": 13.8}, "guest_off_that_site_A": 0.37, "guest_to_neighbours_A": {"Ru": [2.28, 2.3, 2.31, 2.33], "Ta": [2.57], "Al": [2.77, 3.05, 3.07, 3.16]}, "guest_Voronoi_volume_A3": 13.4, "largest_move_of_the_host_A": 0.2, "guest_Bader_charge_e": -0.67, "segregation_energy_eV": -1.3}}, {"form": "in place of Al, 1.3 Å from the plane (the roomiest site)", "such_places_per_nm2": 1.32, "r²SCAN": {"site_without_the_guest": {"neighbours": "6 Ru at a mean 2.59 Å, 4 Ta at a mean 3.21 Å and 4 Al at a mean 2.99 Å", "Voronoi_volume_A3": 14.7}, "guest_off_that_site_A": 0.41, "guest_to_neighbours_A": {"Ru": [2.3, 2.32, 2.37, 2.4], "Al": [2.69, 3.09, 3.21, 3.25], "Ta": [2.99, 3.09, 3.51]}, "guest_Voronoi_volume_A3": 14.5, "largest_move_of_the_host_A": 0.21, "guest_Bader_charge_e": -0.63, "segregation_energy_eV": -0.58}}, {"form": "in place of Al, 3.3 Å from the plane", "such_places_per_nm2": 1.32, "r²SCAN": {"site_without_the_guest": {"neighbours": "8 Ru at a mean 2.64 Å and 6 Al at a mean 2.96 Å", "Voronoi_volume_A3": 13.7}, "guest_off_that_site_A": 0.43, "guest_to_neighbours_A": {"Ru": [2.28, 2.29, 2.36, 2.37, 2.68, 2.79], "Al": [2.73, 3.04, 3.08, 3.14, 3.15, 3.23]}, "guest_Voronoi_volume_A3": 13.5, "largest_move_of_the_host_A": 0.16, "guest_Bader_charge_e": -0.54, "segregation_energy_eV": -0.31}}, {"form": "in place of Al, 3.4 Å from the plane", "such_places_per_nm2": 1.32, "r²SCAN": {"site_without_the_guest": {"neighbours": "8 Ru at a mean 2.61 Å and 6 Al at a mean 2.98 Å", "Voronoi_volume_A3": 13.5}, "guest_off_that_site_A": 0.43, "guest_to_neighbours_A": {"Ru": [2.28, 2.28, 2.31, 2.33], "Al": [2.7, 3.09, 3.11, 3.11, 3.2, 3.24]}, "guest_Voronoi_volume_A3": 13.4, "largest_move_of_the_host_A": 0.16, "guest_Bader_charge_e": -0.54, "segregation_energy_eV": -0.27}}, {"form": "in place of Al, 0.5 Å from the plane", "such_places_per_nm2": 1.32, "r²SCAN": {"site_without_the_guest": {"neighbours": "6 Ru at a mean 2.59 Å, 3 Ta at a mean 2.96 Å and 4 Al at a mean 3.01 Å", "Voronoi_volume_A3": 14.6}, "guest_off_that_site_A": 0.78, "guest_to_neighbours_A": {"Ru": [2.38, 2.52, 2.95], "Ta": [2.44, 2.47, 2.53], "Al": [3.18, 3.2, 3.3, 3.63, 3.91], "N": [3.21]}, "guest_Voronoi_volume_A3": 15.5, "largest_move_of_the_host_A": 0.2, "guest_Bader_charge_e": -0.73, "segregation_energy_eV": -0.23}}, {"form": "in place of Al, 3.3 Å from the plane (the tightest site)", "such_places_per_nm2": 1.32, "r²SCAN": {"site_without_the_guest": {"neighbours": "8 Ru at a mean 2.62 Å and 6 Al at a mean 2.96 Å", "Voronoi_volume_A3": 13.5}, "guest_off_that_site_A": 0.46, "guest_to_neighbours_A": {"Ru": [2.28, 2.28, 2.31, 2.32, 2.85], "Al": [2.76, 3.04, 3.06, 3.07, 3.08, 3.26]}, "guest_Voronoi_volume_A3": 13.5, "largest_move_of_the_host_A": 0.14, "guest_Bader_charge_e": -0.52, "segregation_energy_eV": -0.09}}], "lowest_form": {"segregation_energy_eV": {"r²SCAN": -1.52, "PBEsol": -1.46, "RPBE": -1.44}, "agreement": "The methods agree on the sign. In r²SCAN, PBEsol and RPBE the interface binds the guest. They span 0.08 eV, or 5% of the largest."}, "cohesion": {"method": "The cell is parted between its two materials by 13 Å of vacuum, with a dipole correction, and relaxed. The change in the work of separation is the guest's energy on the faces less that in its lowest form at the interface (Rice and Wang's measure), so a positive one strengthens it and a negative one embrittles it. This is ideal brittle parting, with no plasticity, and it matters only as far as the guest gathers there. r²SCAN relaxed 2 of the potential's forms on the faces. The two materials stay joined at the cell's second interface.", "lab_check": "This sort missed its lab check, of the sign of a guest's effect on adhesion. With the guest in the lowest form that counted on either face, r²SCAN (in some cases r²SCAN+rVV10) had the right sign in 12 of 13 cases where it lowers a measured adhesion, and in 6 of 11 where it raises one (3 of 11 before we found values on oxides' faces unsound, and stopped counting them). With the guest kept on the wire's face those were 9 of 13 and 9 of 11. Most of the measurements are loose, and a bare face can be far more reactive than a real one.", "doubts": ["Some of these results are doubtful; see the notes after them."], "with_the_guest_on_the_face_of_the_wire": {"form": "1.5 Å beyond the outermost plane of the face of RuAl, with one Al site left empty 1.8 Å away", "r²SCAN": {"site_without_the_guest": {"neighbours": "6 Ru at a mean 2.57 Å and 4 Al at a mean 2.96 Å"}, "guest_off_that_site_A": 1.79, "guest_to_neighbours_A": {"Ru": [2.37, 2.38]}, "largest_move_of_the_host_A": 0.2, "guest_Bader_charge_e": -0.52, "change_in_work_function_eV": 0.04, "segregation_energy_eV": -3.68}, "change_in_work_of_separation_eV_per_guest": {"r²SCAN": -2.16, "PBEsol": -1.64, "RPBE": -2.23}, "at_this_coverage": {"r²SCAN": {"J_m2": -0.23, "percent_of_the_clean_work": -4.5}}, "agreement": "The methods agree on the sign. In r²SCAN, PBEsol and RPBE it lowers the work of this parting, which isn't the easiest. They span 0.59 eV, or 26% of the largest."}, "with_the_guest_on_the_face_of_the_other_material": {"form": "1.8 Å beyond the outermost plane of the face of TaN, with one Al site left empty on the other face", "r²SCAN": {"site_without_the_guest": {"neighbours": "6 Ru at a mean 2.57 Å and 4 Al at a mean 2.96 Å"}, "guest_to_neighbours_A": {"Ta": [2.53, 2.53, 2.53], "N": [3.23]}, "largest_move_of_the_host_A": 0.23, "guest_Bader_charge_e": -0.7, "change_in_work_function_eV": -0.12, "segregation_energy_eV": -4.97}, "change_in_work_of_separation_eV_per_guest": {"r²SCAN": -3.45, "PBEsol": -2.78, "RPBE": -3.34}, "at_this_coverage": {"r²SCAN": {"J_m2": -0.37, "percent_of_the_clean_work": -7.2}}, "agreement": "The methods agree on the sign. In r²SCAN, PBEsol and RPBE it lowers the work of separation of the interface. They span 0.67 eV, or 19% of the largest."}, "notes_on_the_results": {"doubts": ["In r²SCAN, on the faces, the program questioned a state or an energy (lower_energy_magnetic_state).", "In r²SCAN, on the faces, the cell without the guest is magnetic, which may be an artefact.", "In r²SCAN, on the faces, the final single point has forces of up to 0.26 eV/Å, so the form may lie somewhat lower.", "The clean RuAl parts more easily within itself, so this isn't where the joint would break, and its own atoms may also gain by staying on the other face."]}}, "structure": {"about": "The lowest form at the interface, relaxed in r²SCAN, in Å, from the guest outwards. The interface is normal to z.", "cell": [[5.965, 8.436, 0.0], [-11.931, 8.436, 0.0], [0.605, -0.431, 24.019]], "atoms": "Cl 0.00 0.00 0.00; Ru -1.41 -0.32 -1.76; Ru 1.48 -0.37 -1.71; Ru 1.46 1.74 0.38; Ru -1.42 1.84 0.42; Ta -0.24 -0.49 2.49; Al 0.07 1.87 -2.05; Ru 1.30 -2.58 0.35; Al -3.01 -0.33 0.23; Ru -1.56 -2.58 0.44; Al 3.05 -0.54 0.27; Al 0.01 -2.51 -1.92; Ta 0.05 2.47 2.63; Ta 2.47 0.82 2.65; Al -2.88 1.84 -1.91; Al 0.08 3.93 0.17; Ta -2.70 1.19 2.61; Al 2.99 1.77 -1.95; Al 0.07 -0.32 -4.00; Ta 2.16 -2.15 2.63; N 0.71 0.91 4.06; Al -2.91 -2.44 -1.89; Al 3.04 -2.45 -1.81; Ta -2.94 -1.79 2.61; Ta -0.51 -3.42 2.64; N -1.97 -0.36 4.04; N 0.42 -2.01 4.05; Ru -1.37 3.93 -1.94; Ru 4.25 1.70 0.36; Ru -1.43 1.78 -4.02; Ru 1.52 3.92 -1.95; Ru 1.58 1.77 -4.04; Ru -4.28 1.85 0.41; Ru -4.33 -0.30 -1.94; Al -0.04 -4.75 0.22; Ru 4.50 -0.32 -1.82; Ru -1.42 -2.41 -3.99; Ru 1.56 -2.40 -3.95; Al 2.97 3.87 -0.07; Al -2.86 3.98 -0.05; Al -2.89 -0.32 -4.05; Al 3.05 -0.32 -3.99; Ru -4.42 -2.39 0.40; N -1.70 2.57 4.06; Ru 1.55 -4.56 -1.83; Ru -1.42 -4.59 -1.90; N 3.09 -0.76 4.13; Ru 4.65 -2.45 0.47; Ta 2.71 3.74 2.56; Ta -2.42 4.10 2.58; Al 3.06 -4.51 0.18; Ta -0.30 -0.49 5.47; Ta 4.75 -0.89 2.65; Al 0.08 3.90 -4.09; N 1.00 3.86 4.07; N -2.26 -3.30 4.07; N 3.42 2.18 4.08; Al -5.85 -0.26 -0.05; Ta -5.40 -0.12 2.58; Ta 0.28 5.41 2.61; Ta 1.76 -5.11 2.64; Ta -0.01 2.45 5.49; Ta 2.38 0.77 5.51; Al 0.08 -4.53 -4.02; Al 6.05 -0.29 0.17; Ta 5.15 2.05 2.63; N -4.40 1.30 4.07; Ru -4.38 1.81 -3.99; Ru -4.39 3.95 -1.91; Ru -1.32 6.06 0.41; N 2.78 -3.74 4.12; Ta -2.70 1.17 5.49; Ta 2.08 -2.19 5.51; Ru 4.54 1.79 -3.99; Ru -1.40 -0.33 -6.15; Al -2.90 3.93 -4.02; Ru 1.57 -0.31 -6.14; Al 0.10 6.06 -1.89; Al 0.08 1.79 -6.13; Al -5.82 1.83 -1.91; Al 3.06 3.90 -4.05; N -4.68 -1.65 4.06; Ru -4.39 -2.42 -4.01; Ta -5.17 2.76 2.64; N 0.11 -4.99 4.13; Ru 4.55 -2.40 -3.94; Ta -2.99 -1.76 5.49; Ta 4.43 -3.95 2.63; Ta -0.60 -3.45 5.51; Al 6.02 1.76 -1.83; Al 0.08 -2.42 -6.12; Ru 4.58 -4.50 -1.84; Al 3.05 -4.50 -3.97; Al 6.06 -2.37 -1.82; Ru 1.64 -6.66 0.47; Al -2.84 6.05 -1.91; N -1.43 5.52 4.08; Al -2.91 1.78 -6.12; N 0.69 0.91 6.93; Al -5.73 4.06 0.19; N 5.76 0.47 4.13; Al 3.07 1.80 -6.15; Al -5.88 -0.29 -4.02; Ta 2.69 3.73 5.48; N -4.12 4.23 4.08; Al -2.90 -2.43 -6.12; Al 3.06 -2.40 -6.06; N -1.99 -0.35 6.93; Al 6.04 -0.29 -3.96; N 5.40 -2.50 4.11; N 0.39 -2.04 6.93; Ta -2.41 4.11 5.49; Ta 4.76 -0.94 5.53; Ru -1.39 6.03 -3.99; Ru -7.12 1.93 0.35; Ru -1.44 3.90 -6.14; Ru -4.15 6.15 0.34; Ru 1.58 3.89 -6.16; Al 3.09 -6.60 -1.81; Ru -4.41 -0.32 -6.13; N -1.71 2.58 6.94; Ru -7.37 -0.27 -1.91; Ru 4.55 -0.30 -6.11; N 3.06 -0.79 6.96; Ta -5.40 -0.11 5.49; Ta 0.28 5.39 5.50; Ru 1.58 -4.51 -6.11; Ta 5.07 2.03 5.52; Ru -1.41 -4.52 -6.15; Ta 1.77 -5.16 5.53; Ta -2.19 6.97 2.64; Ru 7.56 -0.28 -1.84; Ru 1.57 -6.62 -3.95; Ta 7.42 0.27 2.64; Ta 7.02 -2.69 2.64; N 0.99 3.86 6.93; N -2.29 -3.31 6.93; N 3.37 2.18 6.94; Ta -5.10 2.84 5.52; Ta 4.45 -3.91 5.53; Al -5.89 3.93 -4.00; N -7.10 0.02 4.08; N 2.42 -6.72 4.11; Al 0.07 -0.34 -8.30; N -4.39 1.30 6.95; N 2.76 -3.76 6.96; Ta -0.30 -0.49 8.37; Ta 4.04 -6.90 2.64; Ru -4.40 6.04 -3.95; Ru -4.40 3.92 -6.11; N -4.69 -1.63 6.94; Ru -1.42 1.75 -8.24; N 5.11 -5.49 4.11; Al 0.08 6.00 -6.11; N 0.08 -5.01 6.96; Ru -7.39 1.83 -3.95; Ru 1.55 1.78 -8.29; Al -5.89 1.81 -6.04; Ta 0.00 2.46 8.37; Al -8.73 -0.15 0.19; Al -2.97 -0.34 -8.20; Ru 1.60 -2.39 -8.25; Ta 2.38 0.77 8.38; Ru -1.43 -2.43 -8.29; Al 6.04 1.82 -6.07; Al 3.09 -0.27 -8.28; Ru 4.56 -4.50 -6.09; Al 6.05 -2.40 -6.06; Ta -2.69 1.19 8.39; Ta 2.07 -2.21 8.39; N -1.41 5.52 6.95; Al -2.91 6.03 -6.04; N 5.74 0.46 6.97; Ta -2.98 -1.75 8.36; Al 0.01 3.88 -8.21; Ta -0.61 -3.45 8.38; N -4.10 4.25 6.96; N 8.09 -1.27 4.11; N 5.44 -2.50 6.97; Ta -2.12 7.06 5.52; Ta 7.43 0.31 5.53; Ta 7.12 -2.65 5.53; Al 0.11 -4.49 -8.28; Al 3.07 -6.62 -6.06; Ru -4.46 1.80 -8.18; Al -2.91 8.15 -4.00; Ta 2.68 3.73 8.37; Al -2.93 3.87 -8.24; Ru -7.38 -0.30 -6.11; Ru 4.59 1.82 -8.25; Al 3.05 3.87 -8.30; Ta -2.40 4.13 8.39; Ru -4.40 -2.47 -8.24; Ru 4.56 -2.38 -8.18; Ru 7.54 -0.29 -6.09; Ta 4.74 -0.96 8.40; Ta 4.14 -6.87 5.53; N 0.71 0.94 9.76; Al 3.12 -4.50 -8.18; N -7.08 0.03 6.96; Ta -5.38 -0.09 8.39; Ta 0.29 5.41 8.40; N 2.46 -6.72 6.97; Ta 5.05 2.01 8.39; N -1.96 -0.34 9.80; N 0.39 -2.04 9.79; Ta 1.76 -5.18 8.40; Al -5.91 -0.35 -8.23; Al 6.10 -0.29 -8.18; Ta -5.09 2.85 8.40; N 5.14 -5.46 6.97; Ru -1.48 6.02 -8.18; Ta 4.44 -3.91 8.41; N -1.67 2.61 9.81; N 3.02 -0.80 9.81; Al -0.04 1.61 -10.34; N -2.27 -3.28 9.76; Al 0.10 -2.41 -10.28; N 3.37 2.18 9.79; N 1.03 3.88 9.80; Ru 1.57 -6.60 -8.19; Ru -1.69 -0.43 -10.49; Al -2.99 1.75 -10.07; Ru 1.64 -0.32 -10.58; N 8.12 -1.24 6.97; N -4.38 1.32 9.82; Al -5.88 3.95 -8.22; N 2.72 -3.80 9.82; Al 3.09 1.81 -10.28; N -4.65 -1.61 9.81; Al 3.20 -2.26 -10.29; N 0.03 -5.02 9.81; Ru -4.35 6.03 -8.16; Al -3.02 -2.61 -10.34; Ru -7.33 1.81 -8.16; Ta -2.11 7.07 8.40; Ta 7.42 0.31 8.41; Ru 1.29 3.79 -10.49; Ta -0.23 -0.44 11.26; Ru -1.54 3.83 -10.54; Ta 7.13 -2.65 8.42; N 5.70 0.42 9.82; N -1.39 5.54 9.82; N -4.09 4.25 9.84; Ru 1.83 -4.41 -10.44; Ru -4.52 -0.39 -10.54; Ru 4.81 -0.19 -10.44; Ta 0.09 2.51 11.24; N 5.42 -2.52 9.84; Ta 2.35 0.81 11.27; Ru -1.34 -4.53 -10.58; Ta 4.15 -6.87 8.42; Ta -2.65 1.21 11.31; Ta 2.05 -2.25 11.28; Al 0.00 5.97 -10.07; Ta -2.90 -1.71 11.24; Ta -0.63 -3.41 11.27; Al -2.89 8.17 -8.22; Al -5.89 1.80 -10.29; Al 6.09 -2.38 -10.06; Ru -4.41 3.94 -10.53; N -7.07 0.03 9.84; Al 6.18 1.95 -10.29; N 2.44 -6.73 9.84; Ta 2.76 3.77 11.26; Ta -2.34 4.11 11.28; Ta 4.64 -0.99 11.29; Al -2.91 6.02 -10.29; Ru 4.65 -4.49 -10.52; N 5.13 -5.46 9.84; Al 3.10 -6.60 -10.06; Ta -5.33 -0.10 11.28; Ta 5.03 1.97 11.28; Ta 1.65 -5.21 11.29; Ta 0.33 5.43 11.31; Ta -5.08 2.87 11.30; Ta 4.38 -3.99 11.28; N 8.12 -1.24 9.84; Ru -7.39 -0.28 -10.53; Ru 7.63 -0.27 -10.52; Ta 7.37 0.22 11.28; Ta -2.10 7.09 11.30; Ta 7.13 -2.66 11.34; Ta 4.15 -6.87 11.34"}, "run_times": ["relaxations with the learned potential PET-MAD, which propose the guest's sites, 3 runs (128 to 284 atoms): 68 to 542 s each on 16 vCPUs (AMD EPYC, Intel Xeon).", "r²SCAN relaxation, 2 runs (128 atoms): 128 to 619 s each on 8 vCPUs (AMD EPYC).", "r²SCAN single point, with a search for lower electronic states, in the DFT code, 3 runs (128 to 284 atoms): 37 to 447 s each on one H200.", "r²SCAN single point, with a search for lower electronic states, in the DFT code (128 atoms): 321 s on 16 vCPUs (AMD EPYC).", "PBEsol stresses of the perfect crystal, for its lattice, in the DFT code (2 atoms): 5 s on 16 vCPUs (AMD EPYC).", "PBEsol single point, with a search for lower electronic states, in the DFT code (128 atoms): 121 s on 16 vCPUs (AMD EPYC).", "PBEsol single point, with a search for lower electronic states, in the DFT code, 3 runs (128 to 284 atoms): 22 to 65 s each on one H200.", "RPBE stresses of the perfect crystal, for its lattice, in the DFT code (2 atoms): 5 s on 16 vCPUs (AMD EPYC).", "RPBE single point, with a search for lower electronic states, in the DFT code (128 atoms): 195 s on 16 vCPUs (AMD EPYC).", "RPBE single point, with a search for lower electronic states, in the DFT code, 3 runs (128 to 284 atoms): 24 to 283 s each on one H100.", "r²SCAN relaxation, 2 runs (284 atoms): 19 to 44 s each on one H200.", "r²SCAN relaxation, 8 runs (284 atoms): 735 to 2,714 s each on 16 vCPUs (AMD EPYC, Intel Xeon).", "r²SCAN single point, with a search for lower electronic states, in the DFT code, 7 runs (284 atoms): 1,769 to 6,747 s each on 32 vCPUs (AMD EPYC 9755, Intel Xeon).", "PBEsol single point, with a search for lower electronic states, in the DFT code (284 atoms): 1,205 s on 32 vCPUs (Intel Xeon).", "RPBE single point, with a search for lower electronic states, in the DFT code (284 atoms): 902 s on 32 vCPUs (AMD EPYC).", "RPBE single point, with a search for lower electronic states, in the DFT code, 2 runs (284 atoms): 50 to 96 s each on one H200.", "r²SCAN relaxation, 2 runs (284 atoms): 1,459 to 2,051 s each on 32 vCPUs (AMD EPYC 9755, Intel Xeon).", "r²SCAN relaxation (284 atoms): 43 s on one H100.", "r²SCAN single point, with a search for lower electronic states, in the DFT code, 2 runs (284 atoms): 254 to 837 s each on one H100.", "PBEsol single point, with a search for lower electronic states, in the DFT code, 2 runs (284 atoms): 76 to 108 s each on one H100."]}